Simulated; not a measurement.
{"formula": "Zr6PtSn2", "space_group": "P-62m", "property": "orbital make-up of the electronic states", "method": {"name": "r²SCAN, with Löwdin's projections of the states", "program": "our DFT code", "known_error": "In our tests on 61 crystals, our DFT code and VASP agreed within 0.05 eV on a centre and 1 point on a share nine times in ten, but another choice of orbitals often changes a share by 10 to 60% of itself, and typically moves a centre by 0.1 eV, or by 0.3 for an early metal's d and 0.7 for a metal's p."}, "notes": ["Our DFT code projects the states on free atoms' orbitals, made orthogonal by Löwdin's method, and our own script averages over energy, so counts and shares are approximate.", "A shell's centre is the mean energy of the middle 80% of its filled states, over all its element's atoms, and its marks are the means around their 10% and 90% points. Its count includes its share of the bonds, so a formally empty shell has one too.", "Energies are from the Fermi level, and states are counted down to −12 eV, or −17 for Zr 4d, Sn 5s and Sn 5p. A shell may have gaps between its marks, so its centre is a mean and needn't be a level. Weight in a distant band can pull a mark far out, and the centre too.", "Densities of states are of both spins, and are converged to about 5%, except beside narrow peaks and in dips. Those at the Fermi level are averaged over about 0.1 eV, so beside a steep edge they take in its tail.", "The rest of the states lies in shells that aren't named, such as most elements' outer s, or in no orbital, as between the atoms. Most metals' empty p shells aren't projected on, so their neighbours' counts and shares take in part of that weight.", "These states are calculated without spin–orbit coupling, which would split Pt 5d and Sn 5p."], "structure": {"cell": {"a": 7.997, "c": 3.6}, "sites": [["Zr", "3f", 0.4013, 0, 0], ["Zr", "3g", 0.7466, 0, 0.5], ["Pt", "1a", 0, 0, 0], ["Sn", "2d", "1/3", "2/3", 0.5]], "relaxed_in": "r²SCAN", "starting_structure": "a calculated one from the Open Quantum Materials Database"}, "values": {"filled_shells": {"Zr 4d": {"electrons_per_atom": 3.1, "centre_eV": -1.54, "lower_mark_eV": -4.6, "upper_mark_eV": -0.2}, "Pt 5d": {"electrons_per_atom": 8.7, "centre_eV": -4.36, "lower_mark_eV": -4.8, "upper_mark_eV": -3.2}, "Sn 5s": {"electrons_per_atom": 1.3, "centre_eV": -7.8, "lower_mark_eV": -8.7, "upper_mark_eV": -5.1}, "Sn 5p": {"electrons_per_atom": 3.0, "centre_eV": -2.59, "lower_mark_eV": -4.2, "upper_mark_eV": -0.9}}, "states_at_the_fermi_level_per_eV_per_atom": 0.78, "mean_states_per_eV_per_atom_in_ranges_from_the_fermi_level": {"−1.5 to 0 eV": 1.07, "−0.3 to 0 eV": 1.09, "0 to 0.3 eV": 0.68, "0 to 1.5 eV": 0.7}, "shares_at_the_fermi_level_percent": {"Zr 4d": 81, "Sn 5p": 6, "Pt 5d": 3, "the rest": 10}, "states_at_the_fermi_level_per_eV_per_atom_of_its_element": {"Zr 4d": 0.94, "Pt 5d": 0.18, "Sn 5s": 0.01, "Sn 5p": 0.22}}, "ground_state": {"method": "r²SCAN", "program": "our DFT code", "energy_above_hull_meV_per_atom": 0, "magnetic_order": "none"}, "notes_on_the_results": {"notes": ["Within 1.5 eV of the Fermi level the density of states, per eV and atom and averaged over about 0.1 eV, is highest (1.41) at −0.70 eV. It stays above half of that from −1.28 to +0.13 eV. Within 1.5 eV of the Fermi level it is lowest (0.54) at +0.90 eV."]}, "run_times": {"this_property": ["Our DFT code, r²SCAN single point with density of states (9 atoms, 250 k-points, 1,800-point k-mesh for the density of states): 24 s on 16 vCPUs (AMD EPYC)."]}}